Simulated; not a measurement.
{"formula": "RuPd2Pt2", "space_group": "R-3m", "property": "orbital make-up of the electronic states", "method": {"name": "r²SCAN, with Löwdin's projections of the states", "program": "our DFT code", "known_error": "In our tests on 61 crystals, our DFT code and VASP agreed within 0.05 eV on a centre and 1 point on a share nine times in ten, but another choice of orbitals often changes a share by 10 to 60% of itself, and typically moves a centre by 0.1 eV, or by 0.3 for an early metal's d and 0.7 for a metal's p."}, "notes": ["Our DFT code projects the states on free atoms' orbitals, made orthogonal by Löwdin's method, and our own script averages over energy, so counts and shares are approximate.", "A shell's centre is the mean energy of the middle 80% of its filled states, over all its element's atoms, and its marks are the means around their 10% and 90% points. Its count includes its share of the bonds, so a formally empty shell has one too.", "Energies are from the Fermi level, and states are counted down to −12 eV. A shell may have gaps between its marks, so its centre is a mean and needn't be a level. Weight in a distant band can pull a mark far out, and the centre too.", "Densities of states are of both spins, and are converged to about 5%, except beside narrow peaks and in dips. Those at the Fermi level are averaged over about 0.1 eV, so beside a steep edge they take in its tail.", "The rest of the states lies in shells that aren't named, such as most elements' outer s, or in no orbital, as between the atoms. Most metals' empty p shells aren't projected on, so their neighbours' counts and shares take in part of that weight.", "These states are calculated without spin–orbit coupling, which would split Pt 5d."], "values": {"filled_shells": {"Ru 4d": {"electrons_per_atom": 7.1, "centre_eV": -3.1, "lower_mark_eV": -6.1, "upper_mark_eV": -0.5}, "Pd 4d": {"electrons_per_atom": 9.3, "centre_eV": -2.59, "lower_mark_eV": -4.8, "upper_mark_eV": -0.5}, "Pt 5d": {"electrons_per_atom": 8.8, "centre_eV": -3.85, "lower_mark_eV": -6.2, "upper_mark_eV": -1.0}}, "states_at_the_fermi_level_per_eV_per_atom": 1.45, "mean_states_per_eV_per_atom_in_ranges_from_the_fermi_level": {"−1.5 to 0 eV": 1.36, "−0.3 to 0 eV": 1.32, "0 to 0.3 eV": 1.38, "0 to 1.5 eV": 0.75}, "shares_at_the_fermi_level_percent": {"Pt 5d": 34, "Pd 4d": 34, "Ru 4d": 26, "the rest": 5}, "states_at_the_fermi_level_per_eV_per_atom_of_its_element": {"Ru 4d": 1.89, "Pd 4d": 1.24, "Pt 5d": 1.24}}, "structure": {"cell": {"a": 2.753, "c": 33.761}, "sites": [["Ru", "3a", 0, 0, 0], ["Pd", "6c", 0, 0, 0.1331], ["Pt", "6c", 0, 0, 0.3976]], "relaxed_in": "r²SCAN", "starting_structure": "a calculated one from the Alexandria database"}, "ground_state": {"method": "r²SCAN", "program": "our DFT code", "energy_above_hull_meV_per_atom": 52, "magnetic_order": "none"}, "notes_on_the_results": {"notes": ["Within 1.5 eV of the Fermi level the density of states, per eV and atom and averaged over about 0.1 eV, is highest (1.65) at −0.40 eV. Within 1.5 eV of the Fermi level it is lowest (0.29) at the upper end of that range."]}, "run_times": {"this_property": ["Our DFT code, r²SCAN single point with density of states (5 atoms, 15×15×15 k-mesh, 27×27×27 k-mesh for the density of states): 34 s on 16 vCPUs (AMD EPYC)."]}}